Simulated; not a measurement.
{"formula": "AgAlSnTe4", "space_group": "I-4", "property": "large polarons", "method": {"name": "r²SCAN+rVV10, by Fröhlich's model and Feynman's solution of it, from the band masses, the Born charges and the vibrations at Γ, with the response to a field in r²SCAN", "program": "dft", "known_error": "In our tests on six simple semiconductors and halides, the electrons' coupling lay within 20% of the value that follows from measurements in five (listed by Devreese, arXiv:cond-mat/0004497) and was half of it in CuCl (whose measured phonon we took from memory), and holes, edges of d or f bands and compounds of Pb, Bi or Po weren't tested."}, "notes": ["Spin–orbit coupling is left out. Where an edge is made of the levels of Sn or Te, other than s levels, it can change that carrier's mass severalfold, and the other values change with the mass.", "Masses are in electron masses, at the polar phonons' energy from each band edge, and α is the Fröhlich coupling. The model leaves out short-range forces, which can trap a carrier whatever its α.", "Here k is in the reciprocal vectors of the cell that is given.", "The remaining notes are on the crystal's structure and ground state.", "r²SCAN+rVV10 puts Cu's and Ag's filled d levels too high, so such a compound's gap is typically 0.6 to 1.1 eV too narrow, and can close.", "With spin–orbit coupling a gap in r²SCAN+rVV10 is usually too narrow, so it needn't be nearer the real one than the gap without."], "caution": "Some of these results are doubtful; see the notes after them.", "values": {"electron_frohlich_coupling": 0.333, "electron_polaron_binding_meV": 6.6, "electron_polaron_mass_m_e": 0.39, "hole_frohlich_coupling": 0.363, "hole_polaron_binding_meV": 7.2, "hole_polaron_mass_m_e": 0.48, "mean_longitudinal_polar_phonon_meV": 20}, "structure": {"cell": {"a": 6.252, "c": 11.812}, "sites": [["Ag", "2a", 0, 0, 0], ["Al", "2c", 0, 0.5, 0.25], ["Sn", "2b", 0, 0, 0.5], ["Te", "8g", 0.2382, 0.2608, 0.6424]], "relaxed_in": "r²SCAN+rVV10", "starting_structure": "a calculated one, made by putting other elements into a structure from the Materials Project or the Crystallography Open Database and relaxing it with the learned potential PET-OMat"}, "ground_state": {"method": "r²SCAN+rVV10", "program": "dft", "energy_above_hull_meV_per_atom": 8, "magnetic_order": "none"}, "notes_on_the_results": {"notes": ["ε∞ is 9.63 and ε₀ is 11.9, and 1/ε∞ − 1/ε₀, as a mean over directions, is 0.0200. The longitudinal polar modes that screen most lie between 7 and 40 meV. One mean stands for them only roughly.", "Electrons, at the zone-boundary point k = (0, 0, 1): the conductivity mass is 0.36, and α uses ⟨√m⟩² = 0.37. Summed over the polar modes, α is 0.33, and with a mean phonon of 20 meV the length √(ħ/2mω) is 22.8 Å. The polaron is bound by 6.6 meV, and its mass is 0.39.", "Holes, at Γ: the conductivity mass is 0.45, and α uses ⟨√m⟩² = 0.43, over 2 bands. Summed over the polar modes, α is 0.36, and with a mean phonon of 20 meV the length √(ħ/2mω) is 21.0 Å. The polaron is bound by 7.2 meV, and its mass is 0.48. By direction and band, the masses run from about 0.11 to 2.3 or more, so one mass stands for them only roughly.", "With so narrow a calculated gap, ε∞ and a light band's mass can be far off, and the polarons' values with them."]}, "run_times": {"this_property": ["r²SCAN+rVV10 finite-difference Γ-point phonons with their ground state (7 atoms, 5×5×5 k-mesh): 68 s on 16 vCPUs (AMD EPYC).", "r²SCAN DFPT permittivity and Born charges with their ground state (7 atoms, 5×5×5 k-mesh, 7×7×7 k-mesh for the density and further k-points of its own for the field's response): 50 s on 16 vCPUs (AMD EPYC).", "r²SCAN+rVV10 single point with band energies, 2 runs (7 atoms, 5×5×5 k-mesh, bands at 49 k-points): 21 to 22 s each on 4 vCPUs (AMD EPYC).", "Together these used 34 vCPU-minutes."]}}